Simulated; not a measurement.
{"formula": "Bi14O16(SeO4)5", "space_group": "C2", "property": "band gap under pressure", "method": {"name": "r²SCAN, from cells of slightly less and more volume with the shape and atoms relaxed, at 0 K", "program": "dft", "known_error": "In our tests of r²SCAN on nine mostly stiff crystals without moments, the gap's dE/d ln V was on average 1.0 eV from the measured one and its dE/dP 7 meV per GPa, though a soft crystal's error per GPa can be many times that."}, "notes": ["The slopes leave out spin–orbit coupling, which can change them.", "The remaining notes are on the crystal's structure and ground state.", "With spin–orbit coupling a gap in r²SCAN is usually too narrow, so it needn't be nearer the real one than the gap without."], "caution": "Some of these results are doubtful; see the notes after them.", "structure": {"cell": {"a": 35.095, "b": 5.72, "c": 8.316, "beta": 101.44}, "sites": [["Bi", "4c", 0.0262, 0.0028, 0.3217], ["Bi", "4c", 0.0513, 0.499, 0.6129], ["Bi", "4c", 0.1021, 0.4945, 0.2621], ["Bi", "4c", 0.1314, 0.9895, 0.5538], ["Bi", "4c", 0.1788, 0.0031, 0.2172], ["Bi", "4c", 0.2107, 0.5707, 0.5323], ["Bi", "4c", 0.2441, 0, 0.8178], ["Se", "2a", 0, 0.4949, 0], ["Se", "4c", 0.0796, 0.0038, 0.938], ["Se", "4c", 0.1682, 0.5238, 0.893], ["O", "2b", 0, 0.2317, 0.5], ["O", "2b", 0, 0.7249, 0.5], ["O", "4c", 0.0132, 0.3366, 0.8538], ["O", "4c", 0.0356, 0.6575, 0.1016], ["O", "4c", 0.0443, 0.8658, 0.8116], ["O", "4c", 0.0669, 0.1319, 0.0991], ["O", "4c", 0.0732, 0.2731, 0.4307], ["O", "4c", 0.0778, 0.7592, 0.4444], ["O", "4c", 0.0967, 0.1939, 0.823], ["O", "4c", 0.1139, 0.8183, 0.0203], ["O", "4c", 0.1344, 0.5819, 0.7304], ["O", "4c", 0.1479, 0.2227, 0.3695], ["O", "4c", 0.1519, 0.7395, 0.3828], ["O", "4c", 0.1575, 0.4089, 0.0602], ["O", "4c", 0.1938, 0.7643, 0.9525], ["O", "4c", 0.1997, 0.9244, 0.6181], ["O", "4c", 0.1992, 0.3426, 0.8296], ["O", "4c", 0.2295, 0.7376, 0.3308], ["O", "4c", 0.232, 0.2197, 0.3066]], "relaxed_in": "r²SCAN", "starting_structure": "a guess, made by putting other elements into another crystal's structure, and relaxing or resizing it with learned potentials"}, "values": {"gap_slope_with_pressure_meV_per_GPa": -18.5, "gap_slope_with_log_volume_eV": 1.4, "least_direct_gap_slope_with_log_volume_eV": 1.39, "hydrostatic_bulk_modulus_GPa": 75.8}, "ground_state": {"method": "r²SCAN", "program": "dft", "energy_above_hull_meV_per_atom": 0, "band_gap_eV": 3.06, "band_gap_with_spin_orbit_eV": 2.68, "magnetic_order": "none"}, "notes_on_the_results": {"notes": ["With 2% less and more volume (steps of 0.02 in ln V), and the shape and atoms relaxed, the pressure changes by +1.63 and −1.40 GPa, which is a bulk modulus of 75.8 GPa. Each 1% of volume changes a by 0.29%, b by 0.30% and c by 0.43%, and the angles too.", "The r²SCAN gap changes by −27 meV when squeezed and by +29 meV when stretched, so dE/d ln V is 1.40 eV and dE/dP is −18.5 meV per GPa.", "The gap stays direct, so the least direct gap has nearly the same slope.", "Its elastic constants didn't settle whether the structure is mechanically stable, and these results are for it with its symmetry kept.", "The remaining notes are on the crystal's structure and ground state.", "The ground state's band edges weren't searched for again with spin–orbit coupling, so its gap with that may be too wide.", "Without spin–orbit coupling, a wide gap in r²SCAN of an oxide of Bi is typically within about 10% of the measured edge of absorption."]}, "run_times": {"this_property": ["r²SCAN relaxation in a fixed cell, 7 runs (55 atoms, 60 k-points): from 64 s (2 steps) to 5.7 min (10 steps) on 16 vCPUs (AMD EPYC), summing to 28 min.", "r²SCAN single point with band energies, 3 runs (55 atoms, 15 k-points, bands at 39 k-points): 54 to 60 s each on 16 vCPUs (AMD EPYC), summing to 2.9 min.", "Together these used 8.3 vCPU-hours."]}}